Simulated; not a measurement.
{"formula": "LiInSe2", "space_group": "Pna2_1", "property": "electric field gradients and quadrupole couplings", "method": {"name": "r²SCAN+rVV10", "program": "dft", "known_error": "In our tests on 74 crystals, 83 quadrupole couplings of various elements lay typically 10% from the measured ones, and within 25% four times in five, though small ones can be far off."}, "notes": ["The gradients are for atoms at rest. Vzz is the tensor's principal value of largest size. A coupling is the size of eQVzz/h, for the isotope's tabulated quadrupole moment Q (Stone, IAEA, INDC(NDS)-0833, 2021). A site's number counts its element's sites in the structure's order.", "Spin–orbit coupling is left out, which can move the gradients at and beside In. In our tests it moved some heavy elements' by next to nothing, and Bi's in Bi₂Se₃ by over half.", "The remaining notes are on the crystal's structure and ground state.", "The gap in r²SCAN+rVV10 is typically 20 to 30% too narrow, by our tests."], "structure": {"cell": {"a": 7.22, "b": 8.419, "c": 6.824}, "sites": [["Li", "4a", 0.0872, 0.1233, 0], ["In", "4a", 0.0802, 0.6257, 0.0019], ["Se", "4a", 0.0811, 0.6307, 0.3823], ["Se", "4a", 0.0824, 0.121, 0.3722]], "relaxed_in": "r²SCAN+rVV10", "starting_structure": "a calculated one from the Materials Project"}, "values": {"sites": {"Li": {"Vzz_1e21_V_per_m2": 0.014, "asymmetry": 0.49, "isotope": "7Li", "quadrupole_coupling_size_MHz": 0.013, "highest_NQR_line_MHz": 0.007}, "In": {"Vzz_1e21_V_per_m2": -0.64, "asymmetry": 0.71, "Vzz_axis": "at 60° to its shortest bond (to Se)", "isotope": "115In", "quadrupole_coupling_size_MHz": 11.9, "highest_NQR_line_MHz": 1.9}, "Se1": {"Vzz_1e21_V_per_m2": -23.5, "asymmetry": 0.67}, "Se2": {"Vzz_1e21_V_per_m2": -23.4, "asymmetry": 0.62}}}, "ground_state": {"method": "r²SCAN+rVV10", "program": "dft", "energy_above_hull_meV_per_atom": 0, "magnetic_order": "none"}, "notes_on_the_results": {"notes": ["By Löwdin's projections, In's p orbital along the axis of Vzz holds 0.53 electrons, and the two across it 0.52 each on average. These counts move charge from anions to cations, so they compare only between sites with like neighbours, and to about 0.03 electron. In our tests an imbalance of under 0.2 electron followed the gradient poorly."]}, "run_times": {"this_property": ["r²SCAN+rVV10 single point with electric field gradients (16 atoms, 96 k-points): 14 s on 16 vCPUs (AMD EPYC).", "r²SCAN+rVV10 single point (16 atoms, 96 k-points): 22 s on 16 vCPUs (AMD EPYC).", "Together these used 9.6 vCPU-minutes."]}}